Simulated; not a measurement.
{"formula": "RbNa2PuBr6", "space_group": "R3", "property": "effective masses", "method": {"name": "r²SCAN+rVV10 without spin–orbit coupling or phonons, as the bare bands' conductivity masses, averaged over each edge's carriers at 300 K", "program": "The DFT code and BoltzTraP2 26.3.1"}, "notes": ["A carrier's mass is the harmonic mean over directions.", "The distance to the next band is the least at one k-point, among the states within 0.1 eV of the edge.", "The masses are averaged over magnetic domains.", "A density-of-states mass is that of one band with both spins which would hold as many carriers.", "The moments are held in their order, which a real crystal may have lost at 300 K. Another order, even of nearly the same energy, can halve or double a heavy mass.", "Values are capped at 50 mₑ. A heavier mass is only rough, and the interpolation's noise can make it far too light.", "In reality an actinide's 5f bands are much changed by spin–orbit coupling and by correlation, which are left out, so the figures for any edge that is made of them are only a rough guide.", "Coordinates of k are in the reciprocal axes of the conventional cell.", "The remaining notes are on the crystal's structure and ground state.", "A partly filled 5f shell has several states in r²SCAN, and a calculation can end in one that is up to 0.1 eV per atom above the lowest, with another gap and another ranking of the magnetic orders.", "r²SCAN puts the filled 5f levels of plutonium too high and the empty ones too low, so the real gap may be much wider than r²SCAN's, as it was by 1.5 to 2 eV in our tests of three dioxides.", "With spin–orbit coupling a gap in r²SCAN+rVV10 is usually too narrow, so it needn't be nearer the real one than the gap without.", "r²SCAN+rVV10 can choose the wrong magnetic order, or give one to a crystal that really has none."], "caution": "Some of these results are doubtful; see the notes after them.", "structure": {"cell": {"a": 7.537, "c": 20.496}, "sites": [["Rb", "3a", 0, 0, 0], ["Na", "3a", 0, 0, 0.2027], ["Na", "3a", 0, 0, 0.7197], ["Pu", "3a", 0, 0, 0.5265], ["Br", "9b", 0.0053, 0.3316, 0.1219], ["Br", "9b", 0.0904, 0.7444, 0.285]], "relaxed_in": "r²SCAN+rVV10", "starting_structure": "a calculated one from the Alexandria database"}, "values": {"electron_mass_mₑ": "over 50", "electron_masses_by_direction_mₑ": {"in the ab plane": "over 50", "along c": "over 50"}, "electron_density_of_states_mass_mₑ": 22, "effective_density_of_conduction_states_at_300_K_per_cm3": 2.6e+21, "conduction_bottom_at": "zone-boundary point k = (0, 0.5, 1)", "distance_to_the_next_conduction_band_of_its_spin_eV": 0.01, "distance_to_the_conduction_bottom_of_the_other_spin_eV": 1.68, "hole_mass_mₑ": "over 50", "hole_masses_by_direction_mₑ": {"in the ab plane": "over 50", "along c": "over 50"}, "hole_density_of_states_mass_mₑ": 22, "effective_density_of_valence_states_at_300_K_per_cm3": 2.5e+21, "valence_top_at": "zone-boundary point k = (0.5, 0, 0.5)", "distance_to_the_next_valence_band_of_its_spin_eV": 0.19, "distance_to_the_valence_top_of_the_other_spin_eV": 1.69}, "ground_state": {"method": "r²SCAN+rVV10", "program": "dft", "energy_above_hull_meV_per_atom": 47, "magnetic_order": "ferromagnetic", "kind_of_order_is_decided_in_this_method": false}, "notes_on_the_results": {"notes": ["The conduction band comes within 0.02 eV of its bottom at a point near k = (0.59, −0.41, 0.7) too.", "Electrons, whose edge lies at the zone-boundary point k = (0, 0.5, 1): 170 mₑ in the ab plane and 210 along c, with a harmonic mean of 180. Their band comes within 0.02 eV of that edge at a point near k = (0.59, −0.41, 0.7), where the gap counts as direct. Their density-of-states mass, that of one band with both spins which would hold as many carriers as all their valleys do, is 21.8 mₑ. At the edge's own wavevector, the next band of its spin lies 0.04 eV higher. Among the states within 0.1 eV of the edge, that vertical distance falls to about 0.01 eV. The other spin's edge lies about 1.68 eV higher.", "The valence band comes within 0.02 eV of its top at a point near k = (0.59, −0.41, 0.7) too.", "Holes, whose edge lies at the zone-boundary point k = (0.5, 0, 0.5): 2300 mₑ in the ab plane and 20000 along c, with a harmonic mean of 3200. Their band comes within 0.02 eV of that edge at a point near k = (0.59, −0.41, 0.7), where the gap counts as direct. Their density-of-states mass, that of one band with both spins which would hold as many carriers as all their valleys do, is 21.8 mₑ. At the edge's own wavevector, the next band of its spin lies 0.20 eV lower. Among the states within 0.1 eV of the edge, that vertical distance falls to about 0.19 eV. The other spin's edge lies about 1.69 eV lower.", "HSE06 puts the valence top at Γ, so the holes' masses may differ from these.", "The gap of these bands, 1.10 eV, is well under HSE06's, 3.52, so their edges may be other states than the real ones, or have other shapes.", "The remaining notes are on the crystal's structure and ground state.", "The ground state's moments on plutonium are the spins alone, without the orbital moments that spin–orbit coupling brings. The real moments on plutonium, and their order, may be quite different, or they may vanish.", "The magnetic order is undecided, since the lowest states are too close to rank with confidence.", "A distortion to a lower symmetry strains the crystal by up to 0.2% and shifts atoms by up to 0.04 Å, which is averaged out in the structure that is given."], "on_the_method": {"known_error": "We have no test on magnets or on bands as narrow as its electrons' and holes', whose masses depend strongly on the functional, and whose real carriers often hop as small polarons."}}, "run_times": {"this_property": ["r²SCAN+rVV10 single point with band energies, 5 runs (10 atoms, 5×5×5 k-mesh, spin-polarised): from 3.6 min (bands at 1 k-point) to 9.5 min (bands at 320 k-points) on 16 vCPUs, summing to 30 min.", "BoltzTraP2, band interpolation and Boltzmann transport (10 atoms, 5 bands, 92 irreducible k-points): 3 s on 4 vCPUs (AMD EPYC).", "Together these used 7.9 vCPU-hours."]}}